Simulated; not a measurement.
{"formula": "Y2(CN2)3", "space_group": "R-3c", "property": "point defect", "of": {"defect": "interstitial Y"}, "method": {"name": "r²SCAN supercell at one k-point, searched from several starting structures in PBEsol, relaxed in VASP, given its energies by single points in our DFT code, corrected for its size, and set against HSE06's band edges", "program": "VASP 6.6.1 for the supercells' structures, with our DFT code for their energies, our DFT code for the band edges and the permittivity, and pydefect 0.10.1 for the correction", "known_error": "This sort of defect wasn't checked systematically, but donors' levels deeper than 0.1 eV were 0.4 eV from measured ones on average, and anion vacancies' 0.6 eV; formation energies were 0.5 eV off for Schottky and Frenkel pairs, nearly all in halides, and a like calculation of neutral oxygen vacancies was 0.8 eV off. All those tests but the oxygen vacancies' had VASP's energies for the supercells, and not our DFT code's. The cells weren't relaxed again in our DFT code, which would usually change the energies only slightly. A capture's relaxation and emission peak are more sensitive to that."}, "notes": ["Charges from +3 to −3 were calculated, in a supercell of 66 atoms whose images lie 10.6 Å apart. There, at one mean-value k-point, away from Γ, VASP relaxed 16 defect structures with PBEsol, and then, with r²SCAN, the best at each charge that the defect held. A relaxation stops, often at its first step in the second functional, once it is predicted to gain under 4 meV more in the first or 8 meV in the second, and that gain is counted. One that runs out of steps may have up to 50 meV left. The size correction (after Kumagai and Oba) uses a static permittivity of 6.0 to 12.7 by axis.", "The remaining notes are on the crystal's structure and ground state.", "The gap in r²SCAN is typically 20 to 30% too narrow, by our tests."], "structure": {"cell": {"a": 6.451, "c": 29.738}, "sites": [["Y", "12c", 0, 0, 0.1635], ["C", "18e", 0.2926, 0, 0.25], ["N", "36f", 0.0065, 0.4143, 0.9553]], "relaxed_in": "r²SCAN", "starting_structure": "a calculated one from the Materials Project"}, "values": {"host_band_gap_eV": 5.22, "stable_charges": [3, 1, -1, -3], "transition_levels": [{"charges": "+3/+1", "above_valence_band_eV": 2.9, "below_conduction_band_eV": 2.32}, {"charges": "+1/-1", "above_valence_band_eV": 3.95, "below_conduction_band_eV": 1.27}, {"charges": "-1/-3", "above_valence_band_eV": 4.52, "below_conduction_band_eV": 0.7}], "formation_energy_with_fermi_level_at_valence_band_top_eV": {"+3": -6.36, "+2": -3.17, "+1": -0.56, "0": 3.62, "-1": 7.35, "-2": 12.12, "-3": 16.4}, "formation_energy_with_fermi_level_in_mid_gap_eV": 1.48, "growth_for_these_energies": {"chemical_potentials_from_elements_at_0_K_eV": {"Y": -3.33}, "in_equilibrium_with": ["elemental C", "solid YN from the Materials Project"]}, "capture_of_a_carrier": {"charge_before": 2, "captures": "electron", "zero_phonon_line_eV": 2.62, "relaxation_energy_eV": 1.52, "mean_phonon_energy_meV": 28, "huang_rhys_factor": 54.4, "classical_barrier_to_nonradiative_capture_eV": 0.2, "emission_peak_if_radiative_eV": 1.09, "emission_width_at_300_K_eV": 0.69}}, "ground_state": {"method": "r²SCAN", "program": "our DFT code", "energy_above_hull_meV_per_atom": 7, "magnetic_order": "none"}, "notes_on_the_results": {"notes": ["Aligned by the mean electrostatic potential, HSE06's valence-band top lies 0.50 eV below r²SCAN's, and its conduction-band bottom 0.30 eV above r²SCAN's, whose gap is 4.42 eV with the supercell's settings. Unless it is said below, a deep level stays put while those edges move, so its depth changes by that edge's shift.", "The formation energies and levels are from single points in our DFT code with r²SCAN, at the same k-point, on the structures that VASP relaxed: the perfect cell's and the defect's at charges of +3, +2, +1, 0, −1, −2 and −3. The elements' energies are our DFT code's too, as the chemical potentials are. The structures, the spins, the orbitals that decide which states count and the relaxation that follows a capture are VASP's. So are r²SCAN's own gap and band edges above.", "The level (+3/+1) takes more than one electron at once (negative U), and there the charge +2 lies 0.29 eV higher. The level (+1/−1) takes more than one electron at once (negative U), and there the charge 0 lies 0.22 eV higher. The level (−1/−3) takes more than one electron at once (negative U), and there the charge −2 lies 0.25 eV higher.", "At a charge of +3, it has 6 N at 2.42 Å. At a charge of +1, it has 6 N at 2.30 to 2.73 Å and 1 C at 2.49 Å, and one C atom has moved 0.8 Å towards it. At a charge of −1, it has 5 N at 2.39 to 2.89 Å and 2 C at 2.41 Å. At a charge of −3, it has 3 C at 2.39 Å, 3 N at 2.41 to 2.44 Å and 1 Y at 3.21 Å, and one Y atom has moved 0.8 Å towards it.", "By these energies the crystal can't form from N₂ at 1000 K and 1 bar (−1.03 eV for N), so the growth that needs the least of that gas is taken, whether or not it is the best. From its element at 0 K, whatever else that would form, it costs 3.33 eV less.", "At a charge of +2 the defect can capture an electron from the conduction-band bottom, which frees 2.62 eV. The atoms then move, by 5.8 amu^½ Å in mass-weighted distance, and give 1.52 eV to phonons, so the emission peaks at 1.09 eV. Of that relaxation, 0.27 eV is the correction for the cell's size, mostly for the ions' polarisation beyond it. The motion and its forces are only those within the cell. By the forces that set off that motion, the phonons' mean energy is 28 meV, and so the Huang–Rhys factor is 54. That makes the band 0.49 eV wide at half its height in the cold, and 0.69 eV at 300 K. The two states' parabolas cross 0.20 eV up, which is the classical barrier to capture without light. Any error in HSE06's gap passes into these energies. This capture is at the level (+2/+1), 2.61 eV above the valence-band top and 2.62 eV below the conduction-band bottom. That isn't among the levels above, since the state at a charge of +2 misses being stable by 0.29 eV where it comes nearest. In that state, with one unpaired electron and 56% of the atoms' spin on one Y, it has 6 N at 2.49 Å. Stiff modes rule the phonons' mean energy, so the Huang–Rhys factor is a lower bound. In our tests in GaN, this method's emission peaks were 0.15 to 0.9 eV too low.", "With the Fermi level less than 2.12 eV above the valence-band top its energy is below zero, so it would form until it had pushed the Fermi level back.", "The size correction reaches 2.4 eV, so the energy at a charge of +3 is less sure. Each charge's spin was chosen at a k-point that splits degenerate levels, and in PBEsol unless another came close there, so a higher one may be the true one. Only its likeliest places were calculated, so a lower one may have been missed. Only the nearest neighbours are listed, so longer bonds may be left out. Where Y has a partly filled d shell, its levels are less sure, since r²SCAN misplaces such a shell. HSE06 often makes so wide a gap too narrow, by a few tenths of an eV or, in the widest, by over 2 eV, so levels may lie further from one edge or both than is given, and one just inside the true gap may be missed. The edges' error also passes into the formation energies of charged states, and of those with a shallow or localised carrier.", "The remaining notes are on the crystal's structure and ground state.", "The crystal lies 7 meV per atom above another structure of this formula, one built by analogy with a form of Tm₂C₃N₆, in space group C2/m."]}, "run_times": {"this_property": ["Our DFT code, r²SCAN single point (22 atoms, 36 k-points): 7 s on 4 vCPUs (AMD EPYC).", "Our DFT code, HSE06 single point with band energies (22 atoms, 25 k-points, bands at 4 k-points): 77 s on 16 vCPUs (AMD EPYC).", "Our DFT code, r²SCAN single point with band energies (22 atoms, 64 k-points, bands at 4 k-points): 10 s on 4 vCPUs (AMD EPYC).", "Our DFT code, r²SCAN DFPT Γ-point phonons, permittivity and Born charges with their ground state (22 atoms, 36 k-points, further k-points of its own for the field's response): 47 s on 16 vCPUs (Intel Xeon).", "pydefect, finite-size charge corrections, 22 runs: 2 to 4 s each on 4 vCPUs, summing to 54 s.", "Our DFT code, r²SCAN single point, 8 runs (1 k-point): from 11 s (67 atoms, charged cell) to 79 s (67 atoms, spin-polarised) on 4 vCPUs (Intel Xeon), summing to 4.9 min.", "Its runs, timed or not, include those on the perfect crystal, and any on an element, but not those behind its hull of competing phases."]}}